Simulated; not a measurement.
{"formula": "CoIn2SnO6", "space_group": "R3", "property": "piezoelectric response", "method": {"name": "r²SCAN+U (U = 2.3 eV on Co), from the Berry phases and stresses of strained cells, the Born charges and the vibrations at Γ, at 0 K, with those charges from Berry phases, and with the electronic permittivity in HSE06, in its magnetic order and averaged over that order's domains", "program": "dft", "known_error": "In our tests of r²SCAN on three crystals like wurtzite, d₃₃ was 2 to 20% from the measured one, and a soft crystal's coefficients, or those whose electrons' and atoms' parts largely cancel, can be much further off; none of those tests was on a magnet."}, "notes": ["Perturbation theory here doesn't take r²SCAN with spin, so the electronic permittivity, on which k² and g rest in part, is HSE06's. In our tests HSE06's electronic permittivity was 5% below the measured one in MnO, and 7 to 25% below PBEsol+U's in four oxides.", "The coefficients are the independent ones of one structural domain, in Voigt's notation, with x along a and y in the plane of a and b. e is for a held strain, and d for a free crystal. Both change sign in the inverted crystal.", "The values leave out spin–orbit coupling.", "The remaining notes are on the crystal's structure and ground state.", "In our tests on oxides, the gap in r²SCAN with a U missed measured ones by 0.5 eV on average, and was about as often too wide as too narrow.", "r²SCAN+U can choose the wrong magnetic order, or give one to a crystal that really has none."], "caution": "Some of these results are doubtful; see the notes after them.", "structure": {"cell": {"a": 5.403, "c": 14.301}, "sites": [["Co", "3a", 0, 0, 0], ["In", "3a", 0, 0, 0.2167], ["In", "3a", 0, 0, 0.718], ["Sn", "3a", 0, 0, 0.5067], ["O", "9b", 0.012, 0.7123, 0.6056], ["O", "9b", 0.0205, 0.3131, 0.1075]], "relaxed_in": "r²SCAN+U (U = 2.3 eV on Co)", "starting_structure": "a calculated one from the Alexandria database"}, "values": {"largest_longitudinal_e_C_per_m2": 0.94, "largest_longitudinal_d_pC_per_N": 4.5, "largest_shear_d_pC_per_N": 4.3, "size_of_hydrostatic_d_pC_per_N": 3.9, "largest_longitudinal_g_mV_m_per_N": 34.4, "largest_thickness_coupling_k2_percent": 3.0, "largest_shear_thickness_coupling_k2_percent": 1.0, "largest_clamped_film_e31f_C_per_m2": 0.34, "largest_harvesting_figure_GPa": 1.2, "e_C_per_m2": {"e11": 0.0, "e14": 0.13, "e15": -0.01, "e22": 0.09, "e31": -0.36, "e33": -0.94}, "d_pC_per_N": {"d11": -0.2, "d14": 2.3, "d15": 0.1, "d22": 0.7, "d31": 0.3, "d33": -4.5}, "elastic_constants_GPa": {"C11": 297, "C12": 157, "C13": 111, "C33": 225, "C44": 62.0, "C14": 11.3, "C15": -3.0}}, "ground_state": {"method": "r²SCAN+U", "program": "dft", "energy_above_hull_meV_per_atom": 26, "magnetic_order": "antiferromagnetic"}, "notes_on_the_results": {"notes": ["The longitudinal e is largest in size along c, at −0.94 C/m². Of that, +0.02 comes from the electrons with the atoms held, and −0.96 from the atoms' shifts, to which the vibration at 227 cm⁻¹ (39% In, 32% O and 21% Co, by kinetic energy) gives −0.90.", "A plate's most nearly longitudinal thickness vibration has a coupling k² of up to 3.0%, with the plate's normal along c. Along it, the static permittivity with the cell held is 14.3, and the stiffness against stretching is 225 GPa. A shear thickness vibration's k² is up to 1.0%, with the normal along (x, y, z) = (−0.01, 0.65, 0.76). Its motion is along (x, y, z) = (−0.23, 0.71, −0.66), with an e of 0.28 C/m² in size and a stiffness at zero field of 71.9 GPa. The static permittivity along that normal is 12.7.", "In a film that its substrate holds in the plane, the transverse coefficient e₃₁,f, which is the charge on its faces for a stretch in the plane, is up to 0.34 C/m² in size, with the film's normal along (x, y, z) = (−0.14, 0.87, 0.48). With that normal, e₃₁,f is −0.34 C/m² for a stretch along (x, y, z) = (0.54, −0.34, 0.77), against −0.06 for one across that. Of the −0.34, −0.02 comes from the electrons with the atoms held, and −0.32 from the atoms' shifts, to which the vibration at 227 cm⁻¹ (39% In, 32% O and 21% Co, by kinetic energy) gives −0.21. The harvesting figure e₃₁,f²/ε is up to 1.2 GPa, with the normal along (x, y, z) = (−0.14, 0.89, 0.44), where the film's relative permittivity is 11.3.", "In size, the largest longitudinal d is 4.5 pC/N, along c. The largest voltage coefficient g of a plate with electrodes on its faces, which is d over the free crystal's permittivity, both along its normal, is 34.4 mV m/N, along c. The largest shear coefficient of any cut is 4.3 pC/N in size, with the field along (x, y, z) = (0.14, 0.60, 0.79), and the shear in a plane that contains the field. The hydrostatic coefficient, which is the polarisation that an equal pressure on all sides gives, is 3.9 pC/N in size. For a field along the polar axis, in whichever sense gives the larger result, the least of the three principal strain coefficients is −0.3 pC/N. That is no further from zero than its error of 0.8 pC/N, so its sign isn't settled.", "For comparison, the crystal was relaxed again and calculated wholly in PBEsol, with a U of 3.32 eV on Co. Its volume there is 0.3% smaller. Its gap on the k-mesh is then 0.82 eV. That gives a largest longitudinal e of 0.92 C/m² and d of 4.8 pC/N. That relaxation, and any run in PBEsol with phonons or Berry phases, count in this record's times, but not in its values."]}, "run_times": {"this_property": ["r²SCAN+U finite-difference Γ-point phonons with their ground state (20 atoms, 90 k-points, spin-polarised): 25 min on 16 vCPUs (AMD EPYC).", "r²SCAN+U single point with Berry-phase polarisation, 74 runs (20 atoms, spin-polarised): from 29 s (180 k-points) to 3.2 min (245 k-points) on 16 vCPUs, summing to 76 min.", "HSE06 single point (20 atoms, 36 k-points, spin-polarised): 11 min on 16 vCPUs (AMD EPYC).", "HSE06 DFPT permittivity and Born charges with their ground state (20 atoms, 36 k-points, further k-points of its own for the field's response, spin-polarised): 22 min on 32 vCPUs (Intel Xeon).", "PBEsol+U single point, 4 runs (20 atoms, spin-polarised): from 18 s (24 k-points, light settings) to 31 s (36 k-points) on 4 vCPUs (Intel Xeon), summing to 93 s.", "PBEsol+U single point, 2 runs (20 atoms, spin-polarised): 17 s (168 k-points) and 26 s (192 k-points) on 16 vCPUs (AMD EPYC).", "PBEsol+U search for the lowest filling of the orbitals, 2 runs (20 atoms, 12 k-points, spin-polarised, light settings): 7 to 23 s each on 4 vCPUs.", "PBEsol+U relaxation (20 atoms, 80 k-points, spin-polarised, 6 steps): 25 s on 16 vCPUs (AMD EPYC).", "PBEsol+U single point with band energies, 2 runs (20 atoms, 168 k-points, spin-polarised): 19 s (bands at 7 k-points) and 2.2 min (bands at 274 k-points) on 16 vCPUs.", "PBEsol+U DFPT Γ-point phonons, permittivity and Born charges with their ground state (20 atoms, 90 k-points, 720-point k-mesh for the field's response in a reduced basis, spin-polarised): 62 min on 32 vCPUs (Intel Xeon).", "PBEsol+U single point with Berry-phase polarisation, 13 runs (20 atoms, 432 k-points, spin-polarised): 43 s to 2.1 min each on 16 vCPUs, summing to 13 min.", "Together these used 79 vCPU-hours."]}}